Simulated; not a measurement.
{"formula": "Fe3B7O13F", "space_group": "R3c", "property": "magnetic ground state among collinear orders", "method": {"name": "r²SCAN+U (U = 2.5 eV on Fe)", "program": "dft", "known_error": "On oxides and halides with a U in our tests, it told rightly whether a magnet has a net moment or is an antiferromagnet in 158 of 184, missed measured ordered moments by 0.3 μB on average, and gave an order to 10 of 11 that really have none. Its competing phases and elements may have used any of our builds. Put on one zero, their energies agreed within 0.13 meV per atom in nine of ten, but about one magnetic run in fifty ended in another state."}, "notes": ["The moments are spins alone, and a site's is that within a sphere whose radius is about 0.4 of its atom's shortest bond.", "In our tests on oxides, the gap in r²SCAN with a U missed measured ones by 0.5 eV on average, and was about as often too wide as too narrow."], "caution": "Some of these results are doubtful; see the notes after them.", "values": {"magnetic_order": "antiferromagnetic", "kind_of_order_is_decided_in_this_method": false, "net_moment_μB_per_formula_unit": 0.0, "site_moments_μB": {"Fe": [3.48, -3.48]}, "list_of_orders": [{"order": "the ground state's order (spins opposed in 2/3 of the Fe–Fe pairs at 3.59 Å, 1/3 at 4.37 Å, all at 6.05 Å and 1/3 at 7.04 Å)", "energy_meV_per_magnetic_atom": -2.1}, {"order": "spins opposed in 2/3 of the Fe–Fe pairs at 3.59 Å, 1/3 at 4.37 Å, 2/3 at 6.05 Å and 2/3 at 7.04 Å", "energy_meV_per_magnetic_atom": -1.9}, {"order": "spins opposed in 2/3 of the Fe–Fe pairs at 3.59 Å, 1/3 at 4.37 Å, 2/3 at 6.05 Å and none at 7.04 Å", "energy_meV_per_magnetic_atom": -1.7}, {"order": "spins opposed in 2/3 of the Fe–Fe pairs at 3.59 Å, 2/3 at 4.37 Å, 2/3 at 6.05 Å and none at 7.04 Å", "energy_meV_per_magnetic_atom": -1.6}, {"order": "parallel spins", "energy_meV_per_magnetic_atom": 0}]}, "structure": {"cell": {"a": 8.563, "c": 21.191}, "sites": [["Fe", "18b", 0.0542, 0.5246, 0], ["B", "6a", 0, 0, 0.1123], ["B", "18b", 0.005, 0.4989, 0.2594], ["B", "18b", 0.0995, 0.204, 0.4808], ["O", "6a", 0, 0, 0.497], ["O", "18b", 0.0256, 0.2272, 0.9229], ["O", "18b", 0.0258, 0.4439, 0.6976], ["O", "18b", 0.0722, 0.3745, 0.1389], ["O", "18b", 0.1609, 0.0027, 0.6149], ["F", "6a", 0, 0, 0.3103]], "relaxed_in": "r²SCAN+U (U = 2.5 eV on Fe)", "starting_structure": "a guess, made by putting other elements into another crystal's structure, and relaxing or resizing it with learned potentials"}, "ground_state": {"method": "r²SCAN+U", "program": "dft", "energy_above_hull_meV_per_atom": 0}, "notes_on_the_results": {"notes": ["By their coarse meshes of k-points, the list's energies can be several meV off.", "The magnetic order is undecided, since the lowest states are too close to rank with confidence. One of them has a net moment of 4.0 μB per formula unit, and the values are for another. Spins are opposed in 2/3 of the Fe–Fe pairs at 3.59 Å and in 1/3 at 4.37 Å. The spins form alternating (101) layers, 3.5 Å apart.", "This is the lowest state found from 14 collinear starts. The list's distances and energies, per Fe, are from rougher runs with fewer k-points, on the structure relaxed from parallel spins. With the full k-points, and relaxed only where that promised a gain, this state lies 2.1 meV per Fe below parallel spins. Relaxing this order promised next to no gain, so its structure is the one to which the parallel start relaxed. The list leaves out further states, from −1.5 up.", "The electrons with a U may settle in several states, and this is the lowest that a search found in this cell."]}}